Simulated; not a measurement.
{"formula": "KNd2NbO6", "space_group": "C2/m", "property": "band gap", "method": {"name": "HSE06, without phonons or spin–orbit coupling", "program": "our DFT code"}, "notes": ["HSE06's band edges were sought on its k-mesh, at points where the ground state's bands lie at or near their edges, and where its own levels pointed to a narrower gap. So a place that symmetry doesn't fix is usually taken from those bands, and is only rough.", "Real 4f levels can lie within the gap, and absorb light below it.", "Coordinates of k are in the reciprocal axes of the conventional cell.", "The remaining notes are on the crystal's structure and ground state.", "Nd is calculated as trivalent, with its 4f electrons held in the core, so their moment and levels are left out. Its PAW file is pslibrary's, regenerated with an added f projector that was set by agreement with VASP."], "values": {"band_gap_eV": 5.14, "gap_type": "indirect", "valence_top_at": "Γ", "conduction_bottom_at": "zone-boundary point k = (1, 0, −0.5)", "least_direct_gap_eV": 5.26, "least_direct_gap_at": "near k = (0.8, 0, −0.62)"}, "structure": {"cell": {"a": 12.594, "b": 5.717, "c": 8.751, "beta": 105.9}, "sites": [["K", "4i", 0.1151, 0, 0.4794], ["Nd", "4i", 0.1296, 0, 0.9293], ["Nd", "4i", 0.4111, 0, 0.7958], ["Nb", "4i", 0.3415, 0, 0.298], ["O", "4g", 0, 0.2507, 0], ["O", "4i", 0.325, 0, 0.5], ["O", "8j", 0.0483, 0.2676, 0.7071], ["O", "8j", 0.2359, 0.2331, 0.168]], "relaxed_in": "r²SCAN", "starting_structure": "a calculated one from the Materials Project"}, "ground_state": {"method": "r²SCAN", "program": "our DFT code", "energy_above_hull_meV_per_atom": 0, "band_gap_eV": 4.09, "magnetic_order_without_4f_moments": "none"}, "notes_on_the_results": {"on_the_method": {"known_error": "In our tests on 35 oxides of early transition metals to which it gave over 4 eV, HSE06's gap was always wider than the measured one, mostly an edge of absorption, by 1.0 eV on average."}}, "run_times": {"this_property": ["Our DFT code, HSE06 single point with band energies (20 atoms, 30 k-points, bands at 5 k-points): 3.0 min on 16 vCPUs (AMD EPYC)."]}}